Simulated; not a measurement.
{"formula": "Ba2AgAuZn", "space_group": "P2_1/m", "property": "optical response and colour of a metal", "method": {"name": "r²SCAN", "program": "dft", "known_error": "In our tests on 21 metals, its reflectance near 633 nm missed the measured one by 4 percentage points in the median, but by 19 to 28 in copper, TiN and AuAl₂, and in an earlier test by 38 in VN."}, "notes": ["The spectrum is that of independent particles, without local fields or spin–orbit coupling. The free electrons' damping isn't calculated, but taken as 0.1 eV. The transitions between bands are smeared by 0.1 eV, and their lifetimes, which would smooth peaks and dips, are left out.", "A reflectance is a flat surface's at normal incidence, and the colour is that of its mirror reflection in daylight. They and ε are means over polarisations. The film is free-standing and has that mean ε, and the sunlight is AM1.5G. The sphere is far smaller than the wavelength, and a value for a range is a mean over photon energy.", "r²SCAN puts the filled d bands of Ag and Au too high, so any transitions from them begin too low, in a true metal by some tenths of an eV.", "The lowest plasmon is taken as the first energy at which ε₁ rises through zero with an ε₂ under 2, or under 5 if that zero is sharp. The strongest peak of energy loss can lie far higher."], "structure": {"cell": {"a": 8.258, "b": 4.792, "c": 8.716, "beta": 112.7}, "sites": [["Ba", "2e", 0.0741, 0.25, 0.2141], ["Ba", "2e", 0.6274, 0.25, 0.3228], ["Ag", "2e", 0.6498, 0.25, 0.9228], ["Au", "2e", 0.0724, 0.25, 0.6068], ["Zn", "2e", 0.2962, 0.25, 0.9292]], "relaxed_in": "r²SCAN", "starting_structure": "a calculated one from the Alexandria database"}, "values": {"unscreened_plasma_energy_of_free_electrons_eV": 2.46, "least_unscreened_plasma_energy_over_polarisations_eV": 1.91, "polarisation_of_plasmon_and_onset": "in the direction in which the crystal conducts best", "lowest_plasmon_eV": 7.4, "interband_onset_eV": null, "reflectance_percent": {"450 nm": 47, "550 nm": 59, "633 nm": 60, "650 nm": 61}, "permittivity_at_633_nm": {"ε1": -7.1, "ε2": 10}, "interband_ε2": {"0.5 eV": 67, "0.75 eV": 47, "1 eV": 35, "1.25 eV": 25, "1.5 eV": 19, "2 eV": 9.9, "3 eV": 5.2, "5 eV": 3.9}, "plasmonic_quality_−ε1/ε2_at_633_nm": 0.69, "colour_CIELAB": {"L*": 81, "a*": -2, "b*": 10, "C*": 10}, "sunlight_absorbed_by_an_opaque_piece_percent": 39, "daylight_through_a_10_nm_film_percent": 43, "width_of_hyperbolic_range_eV": 0.0, "absorption_of_a_small_sphere_in_water_um2_per_um3": {"400 to 700 nm": 36, "700 to 1350 nm": 6.3}, "mean_interband_ε2_from_800_to_2500_nm": 37}, "ground_state": {"method": "r²SCAN", "program": "dft", "energy_above_hull_meV_per_atom": 42, "magnetic_order": "none"}, "notes_on_the_results": {"notes": ["The free electrons' plasma energy is 2.46 eV (3.0 along b, 2.3 at 6° from c and 1.9 nearly perpendicular to the bc plane). The plasmon is given for light polarised in the direction in which the crystal conducts best. That polarisation's ε₁ first rises through zero at 4.46 eV, but with an ε₂ of 3.3 that is too damped to count as a plasmon. With such a loss a zero counts only if its width is under a fifth of its energy, and this one's width is 4.00 eV. The lowest zero that is sharp, or has little loss, is the plasmon at 7.40 eV.", "Up to 8 eV, the mean ε₂ of the transitions between bands has a local peak of 4.3 at 5.4 eV. For light polarised in the direction in which the crystal conducts best, the ε₂ of the transitions between bands is already over 1 at 0.3 eV, the lowest energy that is looked at, so no onset is given. A clear window, in which it stays under 1 just above the plasmon, is looked for only where the plasmon lies under 5 eV.", "At 633 nm, by axis, ε is −10 + 9.1i along b, −9.8 + 12i nearly perpendicular to the ab plane and −1.4 + 10i at 8° from a. Depending on the polarisation, the reflectance runs from 45 to 70%, a contrast of 24 points by the unrounded values.", "The absorption of a small sphere of it in water has no strong, clear peak between 0.5 and 5 eV. The sphere's plasmon needs ε₁ near −3.5 and a small ε₂.", "From 3.54 eV to 5.51 eV, ε₁ is negative for one polarisation and positive for another, and that is the widest of several such stretches. But to count as hyperbolic it has to be larger in size than ε₂ in both, and no such range is 0.05 eV wide. Within that stretch it comes nearest at 5.35 eV, where ε is −1.2 + 4.1i along b and 1.5 + 5.1i at 16° from a."]}, "run_times": {"this_property": ["r²SCAN single point with independent-particle optics (10 atoms, 180 k-points, 90-point k-mesh for the optics, 177 bands, k·p interpolation between the k-points): 1.9 min on 4 vCPUs (AMD EPYC)."]}}